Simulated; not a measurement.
{"formula": "AgSc(SeO3)2", "space_group": "Pnma", "property": "spin–orbit splittings at the band edges", "method": {"name": "r²SCAN with spin–orbit coupling", "program": "dft", "known_error": "In our tests on 11 semiconductors with no atom heavier than tellurium, r²SCAN's split-off energies were typically 5% under the measured ones (in Carrier and Wei, arXiv:cond-mat/0403409), while its gaps are usually too narrow, and its spin splittings have had only one test against measurement (Sakano et al., arXiv:1205.3005)."}, "notes": ["The bands, and so the gap, were made self-consistent with spin–orbit coupling, with no atom moved.", "The crystal has an inversion, which with time reversal keeps every level twofold, so no band's spins are split.", "Coordinates of k are in the reciprocal axes of the conventional cell.", "The remaining notes are on the crystal's structure and ground state.", "r²SCAN puts Cu's and Ag's filled d levels too high, so such a compound's gap is typically 0.8 to 1.5 eV too narrow, and can close."], "structure": {"cell": {"a": 12.831, "b": 5.506, "c": 8.124}, "sites": [["Ag", "4c", 0.1179, 0.25, 0.0121], ["Sc", "4c", 0.4006, 0.25, 0.2021], ["Se", "4c", 0.2073, 0.25, 0.4946], ["Se", "4c", 0.4292, 0.25, 0.7821], ["O", "4c", 0.3348, 0.25, 0.4384], ["O", "4c", 0.4753, 0.25, 0.977], ["O", "8d", 0.0029, 0.5143, 0.1971], ["O", "8d", 0.2102, 0.0074, 0.6244]], "relaxed_in": "r²SCAN", "starting_structure": "a guess, made by putting other elements into another crystal's structure, and relaxing or resizing it with learned potentials"}, "values": {"r²SCAN_gap_without_the_coupling_eV": 4.05, "r²SCAN_gap_with_the_coupling_eV": 3.97, "valence_top_at": "Γ", "conduction_bottom_at": "near k = (0, 0.12, 0.46)", "valence_spin_splitting_meV": 0, "valence_spin_splitting_coefficient_α_eV_Å": 0, "conduction_spin_splitting_meV": 0, "conduction_spin_splitting_coefficient_α_eV_Å": 0}, "ground_state": {"method": "r²SCAN", "program": "dft", "energy_above_hull_meV_per_atom": 0, "magnetic_order": "none"}, "notes_on_the_results": {"notes": ["Without the coupling, neither edge is a threefold level that lies clear of the other bands, so no split-off energy is given."]}, "run_times": {"this_property": ["r²SCAN+SOC single point with band energies (40 atoms, 16 k-points, with a search for the band edges over many further k-points): 57 s on 16 vCPUs (AMD EPYC)."]}}